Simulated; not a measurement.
{"formula": "MoBrCl3", "space_group": "P-1", "property": "magnetic ground state among collinear orders", "method": {"name": "r²SCAN+U+rVV10 (U = 2.7 eV on Mo)", "program": "dft", "known_error": "On oxides and halides with a U in our tests, it told rightly whether a magnet has a net moment or is an antiferromagnet in 158 of 184, missed measured ordered moments by 0.3 μB on average, and gave an order to 10 of 11 that really have none. Its competing phases and elements may have used any of our builds. Put on one zero, their energies agreed within 0.13 meV per atom in nine of ten, but about one magnetic run in fifty ended in another state."}, "notes": ["The moments are spins alone, and a site's is that within a sphere whose radius is about 0.4 of its atom's shortest bond. That holds only a third to three quarters of a 4d or 5d ion's spin.", "With a U, an order of the d orbitals can distort a crystal far more than it really does."], "caution": "Some of these results are doubtful; see the notes after them.", "structure": {"cell": {"a": 6.84, "b": 6.981, "c": 6.987, "alpha": 103.51, "beta": 115.74, "gamma": 108.01}, "sites": [["Mo", "2i", 0.2428, 0.0009, 0.2434], ["Br", "2i", 0.4777, 0.1884, 0.7016], ["Cl", "2i", 0.0188, 0.8197, 0.8053], ["Cl", "2i", 0.0362, 0.3, 0.7696], ["Cl", "2i", 0.4679, 0.7028, 0.739]], "relaxed_in": "r²SCAN+U+rVV10 (U = 2.7 eV on Mo)", "starting_structure": "a calculated one, made by putting other elements into a structure from the Materials Project or the Crystallography Open Database and relaxing it with the learned potential PET-OMat"}, "values": {"magnetic_order": "antiferromagnetic", "kind_of_order_is_decided_in_this_method": true, "net_moment_μB_per_formula_unit": 0.0, "site_moments_μB": {"Mo": [1.44, -1.44]}}, "ground_state": {"method": "r²SCAN+U+rVV10", "program": "dft", "energy_above_hull_meV_per_atom": 125}, "notes_on_the_results": {"notes": ["By their coarse meshes of k-points, the list's energies can be several meV off.", "The crystal's relaxation began in space group C2/m with 10 atoms in the primitive cell, and didn't keep that symmetry.", "Spins are opposed in all of the Mo–Mo pairs at 3.57 Å and in none at 3.78 Å. The spins form (0 1 −1) layers 2.6 to 2.8 Å apart, two up and two down.", "This is the lowest state found from 23 collinear starts. The list's distances and energies, per Mo, are from rougher runs with fewer k-points, on one structure close to the final one. With the two compared states relaxed and with the full k-points, this state lies 20 meV per Mo below parallel spins. The list leaves out further states, from +1.7 up.", "The electrons with a U may settle in several states, and this is the lowest that a search found in this cell. The orbitals with a U have less symmetry than the starting structure, and the atoms were free to follow. A run that starts from free atoms' orbitals, with high parallel spins, ends instead in a metal. That lies 5 meV per atom above the lowest state that a search of the orbitals finds, with both on a starting guess that a learned potential had relaxed and DFT hadn't.", "A U works against bonds between atoms of Mo or W, and favours moments in their place. In our tests the U stretched the Mo–Mo pairs of four halides 0.6 to 0.7 Å beyond their measured lengths, which r²SCAN alone missed by 0.2 to 0.3. It stretched two other crystals' by 0.2, and left several as they were. In this crystal, atoms of Mo or W have moments, and their polyhedra share edges or faces. Not all such neighbours really bond. But if these do, their moments, their couplings and the gap may be false, and a form with shorter bonds may be more stable.", "The gap in r²SCAN+U+rVV10 may be too narrow, but a U on Mo or W can also open a gap in a crystal that is really a metal."]}}